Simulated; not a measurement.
{"formula": "CeSn3", "space_group": "Pm-3m", "property": "the elastic constants, and the bulk, shear and Young's moduli", "method": {"name": "small strains, starting from the crystal as relaxed in PBE+D3", "program": "our DFT code", "run_in": "PBE+D3", "as_run": ["Our DFT code strained the relaxed crystal, in PBE+D3."], "in_general": "The cell is strained slightly along each independent direction, its atoms are relaxed, and the elastic constants are read from the stresses, in the ground state's own method and magnetic order. The moduli are Hill's means for a dense polycrystal at 0 K. They say how a perfect crystal gives at first, and nothing of when it yields or breaks. Our DFT code, VASP or ABINIT gives the forces and stresses, and our own scripts fit the constants to them. Outside our DFT code they also relax the atoms, and they correct VASP's stress for its cutoff."}, "notes": ["Our DFT code strained the relaxed crystal, in PBE+D3."], "structure": {"cell": {"a": 4.655}, "sites": [["Ce", "1a", 0, 0, 0], ["Sn", "3c", 0, 0.5, 0.5]], "relaxed_in": "PBE+D3", "starting_structure": "a measured one from the Crystallography Open Database"}, "values": {"bulk_modulus_in_GPa": 67, "shear_modulus_in_GPa": 38, "Young's_modulus_in_GPa": 95}, "notes_on_the_results": {"notes": ["Elastic constants in GPa (atoms relaxed under strains of about 2%): C₁₁ = 103, C₁₂ = 48.4, C₄₄ = 47.0.", "A polycrystal, by Hill's mean: bulk modulus 66.6 GPa, shear modulus 37.8 GPa, Young's modulus 95.4 GPa, Poisson's ratio 0.26."]}, "run_times": {"this_calculation": ["Our DFT code, PBE+D3 relaxation in a fixed cell for the elastic constants, 3 runs (8 atoms, 11×11×11 k-mesh, spin-polarised, 1 step): 24 to 44 s each on 16 vCPUs, summing to 93 s."]}}